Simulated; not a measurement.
{"property": "adsorption energy", "adsorbate": "SiMe2(NMe2)2", "adsorbate_name": "bis(dimethylamino)dimethylsilane", "adsorbate_formula": "C6H18N2Si", "surface": "bare RuAl(110)", "series": ["Adsorption of SiMe2(NMe2)2 on bare silicides and aluminides, changing the compound"], "definition": "The energy of the slab with one adsorbate, less those of the relaxed clean slab and the free adsorbate, so that a negative one means binding. It has no zero-point, thermal or spin–orbit term.", "method": "Plane-wave PAW DFT, with a dipole correction and Gaussian smearing of 0.2 eV, extrapolated to none. r²SCAN+rVV10 relaxed the slabs at a cutoff of 570 eV with a shifted 2×2 mesh, and their energies are single points with a Γ-centred 3×3 mesh. rev-vdW-DF2 and vdW-DF2 each relaxed the lowest structure and its references again, with no search of its own (so a looser form may be lower in it) and with the slab scaled to its own lattice, at 510 eV (570 for vdW-DF2). The free adsorbate is in a box, at Γ with 0.01 eV of smearing, relaxed from a conformer that the learned potential OrbMol chose. The DFT code's cutoffs are the middle of a smooth edge, and its single points have its search for lower electronic states. The slab's runs have no spin, though r²SCAN+rVV10 would lower the clean one's free energy at this smearing by 0.04 eV by making it magnetic, which is probably an artefact.", "slab": "The slab was cut from the bulk crystal, with 4 atomic layers. The lowest 2 are held at the bulk's places. Its cell has 32 Ru and 32 Al, and one adsorbate on one side, which is 1.00 per nm².", "search": "The learned potential PET-MAD with D3 and another learned potential proposed poses from 240 starts and 48 further moves. DFT took a few steps in 10 trials, and went on to relax 4. The search was for the whole molecule, and didn't look for its reactions, whose products may lie much lower. Starts were put in contact, so a barrier may lie between the gas and a structure here.", "known_errors": "Against 16 measured energies of NH₃ and small organic molecules on Cu, Ag, Au and Pt, r²SCAN+rVV10 failed our check. It missed them by 0.22 eV on average (31% of their mean), always binding too strongly, and changes between like cases by 0.22 eV (42%). The other methods' errors in the energies were 11% in rev-vdW-DF2, 34% in vdW-DF2 and 55% in RPBE (4 cases). None of those adsorbates had Si. Against the RPA on its own structures, on Cu, Ru, Mo and TiN, r²SCAN+rVV10 bound molecules more strongly by 0.42 eV on average (44%, in 38 cases), and atoms and radicals by 0.45 eV (12%, in 17). rev-vdW-DF2 did so by 21% and 13%. In 70 random cases, two searches that were at least as thorough as this one differed by over 0.05 eV in five (by up to 1.2 eV, or about 50%), and in a sixth only one of them found a minimum with the molecule whole. So a lower structure is missed in a few per cent or more. In 25 cases, 1.3 to 2 times the area moved the energy by 0.02 eV on average (1%), and 0.19 at most. On ten metallic faces two more held layers moved CO's and O's energies by 0.06 eV on average (2%), and by 0.13 at most.", "adsorption_energy_eV": {"r²SCAN+rVV10": -1.58, "rev-vdW-DF2": -1.37, "vdW-DF2": -0.7}, "agreement": "The 3 functionals agree on the sign. They span 0.88 eV, or 56% of r²SCAN+rVV10's value.", "log10_of_the_desorption_rate_per_s": {"about": "Only an estimate, which takes the binding energy for the barrier. Its prefactor of 1e16 per second is assumed, and could be off by two or three powers of ten. Each 0.1 eV of error in the energy is about another, and r²SCAN+rVV10 mostly binds too strongly, so the true rate is probably higher, and may lie outside the range. A reaction may come first.", "150 °C": {"r²SCAN+rVV10": -3, "range_over_the_functionals": [-3, 8]}, "300 °C": {"r²SCAN+rVV10": 2, "range_over_the_functionals": [2, 10]}}, "in_r²SCAN+rVV10": {"geometry": {"about": "A bond here is a distance within 0.4 Å of the sum of two covalent radii, or 0.3 Å with H.", "binding": "2 of its N are each bonded to 1 Ru of the surface.", "bonds_to_the_surface": {"adsorbate N (which had bonds to 2 C and 1 Si) to surface Ru": {"ang": [2.35, 2.35], "bond_index_ICOBI": [0.26, 0.26]}}, "height_of_its_lowest_N_over_the_outermost_Al_and_Ru_ang": 2.54, "its_most_changed_bonds_free_and_adsorbed_ang": {"Si–N": [[1.724, 1.807], [1.724, 1.806]], "C–N": [[1.445, 1.489], [1.448, 1.49], [1.445, 1.487], [1.448, 1.486]], "Si–C": [[1.871, 1.883], [1.871, 1.868]]}, "largest_move_in_the_slab_but_for_H_ang": {"Ru": 0.19}, "shortest_distance_to_its_periodic_images_ang": 4.39}, "parts_of_the_energy_eV": {"straining_the_slab": 0.27, "straining_the_adsorbate": 0.9, "between_its_periodic_images_without_the_slab": -0.01, "joining_the_two_in_those_shapes": -2.74}, "rVV10's_term_within_the_whole_eV": -0.84, "bader_charges_e": {"net_on_the_adsorbate's_atoms": 0.02, "at_its_closest_bonds_before_and_after": {"adsorbate N (which had bonds to 2 C and 1 Si)": [-1.53, -1.42], "surface Ru": [-1.84, -1.56]}}, "dipole_of_the_free_adsorbate_debye": 0.06, "work_function_clean_and_covered_eV": [4.82, 3.15], "d_band_centre_of_the_clean_site_from_the_fermi_level_eV": {"Ru": -0.92}, "other_relaxed_structures": [{"binding": "4 of its H are each bonded to 1 Ru of the surface.", "closest_bonds": ["adsorbate H (which had bonds to 1 C) to surface Ru, 2.02 Å", "adsorbate H (which had bonds to 1 C) to surface Ru, 2.02 Å"], "energy_from_the_same_zero_eV": -1.54}, {"binding": "1 of its N is bonded to 1 Ru of the surface.", "closest_bonds": ["adsorbate N (which had bonds to 2 C and 1 Si) to surface Ru, 2.37 Å"], "energy_from_the_same_zero_eV": -1.49}], "structure": {"about": "In Å, from the slab's nearest atom, with z along the outward normal.", "cell_ang": [[11.907, 0.0, 0.0], [-5.954, 8.42, 0.0], [0.0, 0.0, 27.0]], "adsorbate": ["Si -1.50 0.59 3.02", "C -1.50 2.46 2.95", "H -1.49 2.83 3.98", "H -0.64 2.88 2.43", "H -2.38 2.87 2.45", "C -1.49 0.18 4.86", "H -0.61 0.63 5.33", "H -1.49 -0.88 5.11", "H -2.36 0.63 5.34", "C 1.18 0.69 2.86", "N 0.03 -0.10 2.35", "C 0.28 -1.48 2.84", "H 2.10 0.29 2.40", "H 1.10 1.74 2.57", "H 1.27 0.61 3.95", "H 1.24 -1.82 2.46", "H -0.48 -2.18 2.48", "H 0.31 -1.51 3.94", "C -4.18 0.66 2.87", "N -3.02 -0.12 2.35", "C -3.24 -1.50 2.84", "H -4.11 1.71 2.59", "H -4.25 0.58 3.96", "H -5.09 0.25 2.43", "H -3.27 -1.53 3.93", "H -2.48 -2.19 2.47", "H -4.21 -1.85 2.46"], "nearest_atoms_of_the_slab": ["Ru 0.00 0.00 0.00", "Ru -3.01 0.00 0.00", "Al 1.48 -2.11 -0.23", "Al -4.49 -2.11 -0.24", "Ru 2.97 0.00 -0.20", "Ru -5.98 0.00 -0.20", "Al 1.47 2.11 -0.24", "Al -4.48 2.12 -0.23", "Al -1.51 -2.09 -0.25", "Al -1.51 2.08 -0.25", "Ru -0.02 4.21 -0.21", "Ru -2.98 4.21 -0.21", "Ru -2.99 -4.21 -0.20", "Ru -0.03 -4.21 -0.21"]}}, "as_the_other_functionals_relaxed_it": {"rev-vdW-DF2": {"lattice_longer_by_percent": 0.5, "bond_from_its_N_to_Ru_ang": 2.36}, "vdW-DF2": {"lattice_longer_by_percent": 2.7, "binding": "Its N is near enough to the surface's Ru for a long or partial bond.", "distance_from_its_N_to_Ru_ang": 2.78}}, "orbital_levels_from_the_vacuum_eV": {"about": "An empty level within 1.2 eV of the vacuum is left out.", "r²SCAN+rVV10": {"free_adsorbate": {"highest_filled": -4.92}}}, "runs_below": "They are those on the slab with its adsorbate, and any that ran out of memory. The references' had like inputs, and are left out with their warnings. The first steps were stopped after six on purpose, which the DFT code can call a failure.", "run_times": ["relaxations with a learned potential, and not DFT (91 atoms): 58 s on one shared H100.", "search for poses with the learned potential PET-MAD-S 1.6.0 and D3 (91 atoms): 1,027 s on 16 vCPUs (AMD EPYC).", "r²SCAN+rVV10 first steps from several poses in the DFT code, 3 runs (91 atoms): 287 to 991 s each on 8 vCPUs (AMD EPYC).", "r²SCAN+rVV10 relaxation, 2 runs (91 atoms): 129 to 154 s each on 8 vCPUs (Intel Xeon).", "r²SCAN+rVV10 single point, 4 runs (91 atoms): 290 to 590 s each on 8 vCPUs (AMD EPYC, Intel Xeon).", "rev-vdW-DF2 relaxation (91 atoms): 246 s on 8 vCPUs (Intel Xeon).", "rev-vdW-DF2 single point (91 atoms): 58 s on 8 vCPUs (AMD EPYC).", "vdW-DF2 relaxation (91 atoms): 1,118 s on 8 vCPUs (Intel Xeon).", "vdW-DF2 single point (91 atoms): 79 s on 8 vCPUs (AMD EPYC)."]}